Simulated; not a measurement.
{"formula": "La3Te4", "space_group": "I-43d", "property": "relaxed structure and ground state", "method": {"name": "r²SCAN0", "program": "dft", "in_general": "The crystal is relaxed with density functional theory in a plane-wave PAW code, using r²SCAN0, a hybrid of r²SCAN with a quarter of exact exchange, with spin. DFT starts from a learned potential's guess (PET-MAD or PET-OMat) where that lies near the starting structure, and from the starting structure too where the guess goes far. A few collinear magnetic orders are tried wherever a moment survives, and the relaxation keeps the starting symmetry unless such an order lowers it. All this is at 0 K, for perfectly ordered crystals, without zero-point energy, spin–orbit coupling, a Hubbard U or long-range dispersion forces. Here r²SCAN relaxes each crystal first and searches its magnetic orders. r²SCAN0 then relaxes it again on a coarser k-mesh, and its energy is corrected to the usual mesh by the change that r²SCAN shows between the two. In HSE06, where we tested it, that leaves an error of about 2 meV per atom in an insulator, and up to 20 in a metal. Where both functionals give a crystal no moments and a gap of over 0.15 eV, and r²SCAN shows that the coarser mesh displaces its structure, that is corrected in the same way."}, "notes": ["r²SCAN0 began from r²SCAN's result, and ran on a coarser k-mesh. Its energy is corrected to the usual mesh by the change that r²SCAN shows between the two, which in a metal leaves it uncertain by 5 to 20 meV per atom."], "structure": {"cell": {"a": 9.686}, "sites": [["La", "12a", 0.375, 0, 0.25], ["Te", "16c", 0.0749, 0.0749, 0.0749]], "relaxed_in": "r²SCAN0", "starting_structure": "a measured one from the Crystallography Open Database", "before_relaxation": {"space_group": "I-43d", "cell": {"a": 9.619}, "sites": [["La", "12a", 0.375, 0, 0.25], ["Te", "16c", 0.083, 0.083, 0.083]]}}, "values": {"volume_Å3_per_atom": 32.45, "density_g_per_cm3": 6.78, "formation_energy_eV_per_atom": -2.006, "band_gap_eV": 0.0, "magnetic_order": "none"}, "measured": ["Measured at an unlisted temperature: a = 9.619 Å (Inorganic Materials (USSR) 1, 943, 1965; COD 1537887). The relaxed volume is 2.1% larger. In the measured cell, the relaxed fractional coordinates put every atom within 0.14 Å of its measured place."], "notes_on_the_results": {"notes": ["Relaxed La₃Te₄: space group I-43d, 14 atoms in the primitive cell, 32.45 Å³ per atom, 6.78 g/cm³", "Neighbours: La has 8 Te (4 at 3.27 and 4 at 3.44 Å). Te has 6 La (3 at 3.27 and 3 at 3.44 Å).", "DFT ends in this structure both from the starting structure and from a learned potential's guess.", "Formation energy: −2.006 eV per atom, from double hcp La (space group P6_3/mmc) and trigonal Te (space group P3_121).", "Magnetism: no moments. No lower state with moments came from a search in r²SCAN. r²SCAN0 wasn't started with opposed spins, with which it often opens a gap in a salt whose d levels are partly filled. So such a state may lie lower.", "r²SCAN had relaxed the crystal to 32.74 Å³ per atom.", "Band gap (r²SCAN0): none, so it is a metal."]}, "run_times": {"this_calculation": ["r²SCAN single point, 11 runs (14 atoms): from 9 s (3×3×3 k-mesh) to 22 s (6×6×6 k-mesh) on 4 vCPUs, summing to 3.0 min.", "r²SCAN single point, 4 runs (spin-polarised, light settings): from 22 s (14 atoms, 5×5×5 k-mesh) to 46 s (28 atoms, 54 k-points) on 16 vCPUs, summing to 2.2 min.", "r²SCAN relaxation (14 atoms, 5×5×5 k-mesh, 4 steps): 10 s on 16 vCPUs (AMD EPYC).", "r²SCAN relaxation (14 atoms, 32 k-points, 4 steps): 12 s on 4 vCPUs (AMD EPYC).", "r²SCAN+U single point, 11 runs (14 atoms): from 11 s (3×3×3 k-mesh, spin-polarised, light settings) to 32 s (128 k-points, spin-polarised, light settings) on 4 vCPUs, summing to 3.3 min.", "r²SCAN+U single point, 9 runs (spin-polarised): from 19 s (14 atoms, 5×5×5 k-mesh, light settings) to 3.6 min (28 atoms, 64 k-points, light settings) on 16 vCPUs, summing to 7.8 min.", "r²SCAN0 relaxation (14 atoms, 3×3×3 k-mesh, 4 steps): 4.5 min on 16 vCPUs (AMD EPYC).", "Together these used 4.4 vCPU-hours."]}}